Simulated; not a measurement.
{"formula": "PuMg2As2", "space_group": "P-3m1", "property": "relaxed structure and formation energy", "method": {"name": "r²SCAN", "program": "dft", "known_error": "On compounds of Pa to Cm in our tests, with or without rVV10, it missed over 50 measured formation enthalpies by 0.07 to 0.08 eV per atom and 147 volumes by 2.2% on average."}, "notes": ["A learned potential took the relaxation's first steps, and DFT finished it. No distortion of lower symmetry was looked for, except any that an order of spins or orbitals brings, so the crystal may be unstable against one.", "The values with spin–orbit coupling rest on a further run, with no atom moved and the spins started along c. All the others leave it out. With Pa to Cm we haven't tested the coupling's effect on the formation energy against measurement, and it can differ much between functionals and between programs.", "The hull is built from a list of measured and predicted phases of these elements, in the same method. Most of those were relaxed by a learned potential and then loosely by DFT, which in a few left the potential's cell as it was.", "In our tests the cohesive energies of Th to Cm missed by up to 1 eV per atom.", "The density takes Pu's mass number as 244.", "The states at the Fermi level are averaged over about 0.1 eV.", "Our list of phases has no other structure of this formula, so none was compared.", "A partly filled 5f shell has several states in r²SCAN, and a calculation can end in one that is up to 0.1 eV per atom above the lowest, with another gap and another ranking of the magnetic orders. In our tests, r²SCAN's volumes for metals with moments on plutonium ran from 6% too small to 10% too large.", "The moments on plutonium are the spins alone, without the orbital moment, which opposes the spin and is usually as large or larger. The real moments on plutonium, and their order, may be quite different, and in many such metals they vanish. With five 5f electrons plutonium's real moment is about 1 μB at most, and with six it is zero, so a larger spin here doesn't mean a larger real moment.", "Plutonium has no stable isotope, so this crystal is radioactive.", "DFT can miss strong correlation in the 5f bands of plutonium, so the real states at the Fermi level may be quite different.", "r²SCAN can give a metal moments that are too large, or that the real one lacks, and can choose the wrong order."], "structure": {"cell": {"a": 4.335, "c": 7.111}, "sites": [["Pu", "1a", 0, 0, 0], ["Mg", "2d", "1/3", "2/3", 0.3641], ["As", "2d", "1/3", "2/3", 0.7484]], "relaxed_in": "r²SCAN", "before_relaxation": {"source": "a calculated one from the Open Quantum Materials Database", "space_group": "P-3m1", "cell": {"a": 4.353, "c": 6.991}, "sites": [["Pu", "1a", 0, 0, 0], ["Mg", "2d", "1/3", "2/3", 0.3618], ["As", "2d", "1/3", "2/3", 0.7558]]}}, "values": {"formation_energy_eV_per_atom": -1.005, "energy_above_hull_meV_per_atom": 0, "cohesive_energy_eV_per_atom": 3.48, "band_gap_eV": 0.0, "states_at_fermi_level_per_eV_per_atom": 0.38, "unenhanced_sommerfeld_coefficient_mJ_per_K2_per_mol_of_atoms": 0.9, "density_g_per_cm3": 6.35, "volume_Å3_per_atom": 23.15, "magnetic_order": "ferromagnetic", "kind_of_order_is_decided_in_this_method": true, "net_moment_μB_per_formula_unit": 6.0, "formation_energy_with_spin_orbit_eV_per_atom": -0.975, "band_gap_with_spin_orbit_eV": 0.0, "states_at_fermi_level_with_spin_orbit_per_eV_per_atom": 0.4, "dimensions_of_bonding": 3, "is_polar": false, "nearest_neighbours_Å": {"Mg–As": 2.63, "Pu–As": 3.08}, "neighbours": {"Pu": "6 As at 3.08 Å and 6 Mg at 3.60 Å [PuAs₆ octahedron]", "Mg": "4 As (3 at 2.63 and 1 at 2.73 Å), 3 Mg at 3.16 Å and 3 Pu at 3.60 Å [MgAs₄ tetrahedron]", "As": "4 Mg (3 at 2.63 and 1 at 2.73 Å) and 3 Pu at 3.08 Å"}, "lowest_mixture_of_other_formulas": [{"formula": "Pu4Mg2As5", "space_group": "P-3m1", "share_of_atoms": 0.55, "formation_energy_eV_per_atom": -1.245, "structure_is_from": "our own calculations"}, {"formula": "Mg3As2", "space_group": "Ia-3", "share_of_atoms": 0.375, "formation_energy_eV_per_atom": -0.794, "structure_is_from": "the Materials Project"}, {"formula": "Mg", "share_of_atoms": 0.075}], "energy_above_that_mixture_meV_per_atom": -22}, "notes_on_the_results": {"notes": ["Through its 6 As, Pu shares edges with 6 Pu and 6 Mg, and corners with 12 Mg. Through its 4 As, Mg shares edges with 3 Pu and 3 Mg, and corners with 6 Pu and 6 Mg (Mg–As–Mg 111°).", "The formation energy is relative to distorted δ-Pu (not its usual form, antiferromagnetic in r²SCAN, unlike the real metal), hcp Mg and black As (not its usual form).", "The relaxed crystal is itself among the listed phases, one from OQMD."]}, "run_times": {"relaxation_and_ground_state": ["The learned potential PET-OMat, first guess at the structure, which DFT may not use (5 atoms): 7 s on 4 vCPUs (AMD EPYC).", "r²SCAN single point, 6 runs (spin-polarised): from 23 s (5 atoms, 108 k-points) to 1.7 min (5 atoms, 1,176 k-points) on 4 vCPUs (Intel Xeon), summing to 5.3 min.", "r²SCAN single point, 4 runs (spin-polarised): from 11 s (10 atoms, 588 k-points) to 45 s (10 atoms, 288 k-points, light settings) on 16 vCPUs, summing to 2.0 min.", "r²SCAN relaxation (5 atoms, 450 k-points, spin-polarised, 6 steps): 51 s on 16 vCPUs (Intel Xeon).", "r²SCAN single point with band energies, 2 runs (5 atoms, 1,176 k-points, spin-polarised): 25 s (bands at 48 k-points) and 26 s (bands at 237 k-points) on 16 vCPUs (Intel Xeon).", "r²SCAN single point with band energies (5 atoms, 1,176 k-points, bands at 30 k-points, spin-polarised): 87 s on 4 vCPUs (Intel Xeon).", "r²SCAN single point with density of states (5 atoms, 196 k-points, 1,568-point k-mesh for the density of states, spin-polarised): 43 s on 4 vCPUs (Intel Xeon).", "r²SCAN+SOC single point with density of states (5 atoms, 196 k-points, 1,568-point k-mesh for the density of states): 67 s on 16 vCPUs (Intel Xeon).", "Together these used 1.8 vCPU-hours."]}}